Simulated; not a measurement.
{"formula": "LaCu3S3", "space_group": "R-3", "property": "orbital make-up of the electronic states", "method": {"name": "r²SCAN, with Löwdin's projections of the states", "program": "our DFT code", "known_error": "In our tests on 61 crystals, our DFT code and VASP agreed within 0.05 eV on a centre and 1 point on a share nine times in ten, but another choice of orbitals often changes a share by 10 to 60% of itself, and typically moves a centre by 0.1 eV, or by 0.3 for an early metal's d and 0.7 for a metal's p."}, "notes": ["Our DFT code projects the states on free atoms' orbitals, made orthogonal by Löwdin's method, and our own script averages over energy, so counts and shares are approximate.", "A shell's centre is the mean energy of the middle 80% of its filled states, over all its element's atoms, and its marks are the means around their 10% and 90% points. Its count includes its share of the bonds, so a formally empty shell has one too.", "Energies are from the valence-band top, and states are counted down to −12 eV, or −17 for La 5d and S 3p. A shell may have gaps between its marks, so its centre is a mean and needn't be a level. Weight in a distant band can pull a mark far out, and the centre too.", "The shares of the highest filled and the lowest empty state are means over any states that are degenerate with them. Those within 0.3 eV can differ, since a flatter band nearby can outweigh that state.", "The rest of the states lies in shells that aren't named, such as most elements' outer s, or in no orbital, as between the atoms. Most metals' empty p shells aren't projected on, so their neighbours' counts and shares take in part of that weight.", "The d shell of La is wide enough to take in part of the neighbours' states, so its weight in the filled states can be too high.", "The f shell of La is empty in the free atom, so its count is mixed in from other states, and its weight in the filled states depends much on the projection.", "r²SCAN puts the empty f levels of La too low, so their share of the lowest empty states can be too high.", "The remaining notes are on the crystal's structure and ground state.", "r²SCAN puts Cu's and Ag's filled d levels too high, so such a compound's gap is typically 0.6 to 1.1 eV too narrow, and can close."], "values": {"filled_shells": {"La 5d": {"electrons_per_atom": 2.0, "centre_eV": null, "lower_mark_eV": null, "upper_mark_eV": -0.9}, "La 4f": {"electrons_per_atom": 0.3, "centre_eV": -1.88, "lower_mark_eV": -4.8, "upper_mark_eV": -0.3}, "Cu 3d": {"electrons_per_atom": 9.7, "centre_eV": -2.17, "lower_mark_eV": -4.0, "upper_mark_eV": -0.9}, "S 3p": {"electrons_per_atom": 4.8, "centre_eV": -4.01, "lower_mark_eV": -5.8, "upper_mark_eV": -0.8}}, "shares_within_0.3_eV_of_the_valence_band_top_percent": {"Cu 3d": 47, "S 3p": 42, "La 4f": 4, "La 5d": 3, "the rest": 3}, "shares_within_0.3_eV_of_the_conduction_band_bottom_percent": {"La 5d": 64, "S 3p": 9, "Cu 3d": 8, "La 4f": 7, "the rest": 12}, "shares_of_the_highest_filled_state_percent": {"S 3p": 47, "Cu 3d": 44, "La 4f": 7, "the rest": 1}, "shares_of_the_lowest_empty_state_percent": {"La 5d": 70, "Cu 3d": 9, "S 3p": 8, "La 4f": 3, "the rest": 10}}, "structure": {"cell": {"a": 6.753, "c": 20.017}, "sites": [["La", "6c", 0, 0, 0.1665], ["Cu", "18f", -0.0002, 0.3397, 0.6244], ["S", "18f", 0.0004, 0.3307, 0.4106]], "relaxed_in": "r²SCAN", "starting_structure": "a calculated one, made by putting other elements into a structure from the Materials Project or the Crystallography Open Database and relaxing it with the learned potential PET-OMat"}, "ground_state": {"method": "r²SCAN", "program": "our DFT code", "energy_above_hull_meV_per_atom": 38, "magnetic_order": "none"}, "notes_on_the_results": {"notes": ["Part of La 5d lies far down, among the s bands, which pull its lower mark down to −11.8 eV, and can pull its centre too, which comes out at −4.03 eV, so neither is given as a value."]}, "run_times": {"this_property": ["Our DFT code, r²SCAN single point with density of states (14 atoms, 5×5×5 k-mesh, 10×10×10 k-mesh for the density of states): 32 s on 16 vCPUs (AMD EPYC)."]}}